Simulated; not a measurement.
{"material": "amorphous Si₅₉Mg₂₈Zr₈Y₅ oxynitride with 15% N", "nominal_atomic_percent": {"Mg": 10.87, "N": 9.18, "O": 52.01, "Si": 22.9, "Y": 1.94, "Zr": 3.1}, "how_its_cells_were_made": "The learned potential PET-MAD-S 1.6 cooled 6 melts of about 101 atoms (starting temperature 3600 to 4300 K) at 79 to 95 K/ps, with its pressure corrected to DFT's, to 45% of their starting temperature, and then to 300 K in a few ps. VASP, in r²SCAN+rVV10 without spin, then relaxed each glass's atoms and volume at 0 K. Springs kept the hot anions from pairing. So fast a quench leaves more disorder than a real glass has, and the composition may really crystallise or unmix.", "cell": "Number 5 of 6. One cell's values scatter about the glass's.", "atoms_in_the_cell": {"Mg": 11, "N": 9, "O": 52, "Si": 22, "Y": 3, "Zr": 3}, "structure": {"method": "A learned potential's quench, last relaxed in r²SCAN+rVV10 by our DFT code.", "cubic_cell_side_angstrom": 10.749, "positions_angstrom": {"Mg": [[2.59, 0.34, 2.46], [2.94, 1.02, 9.7], [10.26, 7.44, 9.91], [1.55, 8.89, 4.87], [6.74, 9.52, 4.43], [7.35, 6.47, 5.03], [10.7, 3.96, 6.33], [6.85, 0.54, 6.74], [4.4, 7.88, 9.76], [9.23, 8.53, 6.95], [9.56, 5.1, 4.15]], "N": [[3.58, 6.6, 3.36], [4.82, 1.93, 9.04], [1.47, 3.91, 1.96], [4.3, 6.06, 5.73], [9.79, 5.1, 2.03], [7.36, 5.8, 1.44], [3.19, 7.97, 0.83], [3.74, 4.3, 7.94], [7.6, 2.66, 9.86]], "O": [[2.14, 2.92, 10.15], [1.0, 8.7, 10.03], [5.69, 6.19, 8.03], [2.6, 10.65, 6.03], [6.02, 7.7, 4.32], [6.95, 0.36, 8.77], [10.64, 7.5, 7.91], [10.62, 3.47, 4.35], [7.47, 1.99, 5.69], [8.81, 3.68, 7.38], [3.35, 9.51, 9.38], [8.65, 0.15, 1.5], [9.26, 4.45, 10.07], [9.9, 0.91, 6.74], [10.61, 9.46, 5.68], [10.37, 5.86, 5.73], [1.31, 0.42, 8.46], [6.15, 0.93, 0.53], [8.9, 7.56, 0.8], [1.56, 1.66, 3.6], [4.27, 2.16, 6.36], [1.15, 6.68, 2.3], [1.72, 7.48, 6.21], [2.03, 9.05, 3.01], [8.88, 9.25, 8.75], [2.53, 4.09, 4.89], [10.24, 2.28, 8.93], [7.8, 4.6, 5.15], [5.51, 10.32, 5.81], [1.15, 2.45, 6.84], [10.29, 2.12, 2.03], [3.94, 0.69, 4.01], [1.0, 5.15, 7.68], [7.14, 9.39, 0.08], [7.83, 2.36, 2.6], [7.79, 7.22, 6.76], [8.66, 6.94, 3.62], [6.31, 8.61, 8.51], [7.91, 6.73, 9.38], [3.25, 6.75, 8.46], [9.48, 0.57, 4.0], [6.22, 3.64, 7.24], [3.72, 8.78, 4.96], [5.8, 7.14, 0.07], [6.41, 10.34, 2.69], [0.82, 5.75, 10.63], [3.56, 2.16, 1.61], [4.79, 4.23, 3.55], [2.31, 10.71, 0.6], [8.13, 9.96, 5.82], [3.44, 4.74, 0.41], [6.03, 3.64, 1.19]], "Si": [[7.39, 6.95, 0.17], [0.59, 6.49, 6.82], [9.04, 1.28, 2.61], [6.29, 1.62, 9.75], [2.49, 7.63, 2.31], [7.53, 3.46, 6.28], [2.71, 3.33, 0.91], [2.38, 9.21, 0.01], [4.77, 2.98, 7.71], [4.21, 5.83, 7.44], [4.02, 10.38, 5.26], [7.43, 9.62, 9.22], [4.47, 7.39, 4.63], [7.08, 10.52, 1.26], [0.28, 1.44, 7.81], [0.63, 5.35, 1.47], [3.69, 5.08, 4.39], [6.95, 7.14, 8.1], [8.79, 6.46, 2.1], [8.93, 3.28, 9.02], [0.61, 2.87, 3.04], [9.56, 10.69, 5.48]], "Y": [[5.51, 2.2, 2.69], [5.07, 5.58, 1.6], [1.72, 9.06, 7.94]], "Zr": [[8.04, 3.8, 0.93], [2.55, 2.12, 5.4], [2.22, 4.83, 9.3]]}}, "density": {"method": "The volume that VASP's r²SCAN+rVV10 gave after the learned potential's quench.", "known_error": "It was 4% from the measured density (root mean square) in 45 oxide glasses and dense films.", "g_per_cm3": 3.19}, "thermal_conductivity": {"method": "Calculated by the harmonic theory of Allen and Feldman, in r²SCAN+rVV10 without spin, by our plane-wave PAW DFT code. That relaxed the cell's atoms again at its volume, to 0.003 eV/Å, and found its force constants by perturbation theory, at 500 eV and Γ. They were interpolated to 4×4×4 wavevectors, with the long-ranged forces of the Born charges. A mode's diffusivity sums its couplings to the others by the heat flux, and we gave that sum's delta function a Gaussian's standard deviation of 1.4 meV, which is four spacings of the lower half of the modes. The modes have Bose–Einstein statistics, and the structure is frozen at every temperature. Anharmonicity, the long free paths of sound waves, any electrons' heat and a film's interfaces are left out.", "known_error": "It usually reads low, and it failed its check on films. For about 55 bulk oxide glasses at room temperature, it gave a median 0.8 of the measured value, and 0.65 to 1.1 for eight in ten. About a quarter of those were measured as diffusivities, which we multiplied by our own heat capacities. For 19 oxide and nitride films the median was 0.8 too, but that range was 0.5 to 1.6, and it predicted the changes between one laboratory's films no better than assuming none. In–Zn and In–Ga–Zn oxides read 0.45 to 0.75, and no oxide of Hf or Zr could be checked. Other temperatures are nearly unchecked, and the cold values can be much lower still, as Si₃N₄'s was at 100 K.", "cautions": ["Some of these results are doubtful; see the notes after them."], "at_300_k_w_per_m_k": 0.944, "along_x_y_and_z_at_300_k_w_per_m_k": [0.87, 0.966, 0.995], "by_temperature_w_per_m_k": {"100 K": 0.455, "150 K": 0.647, "200 K": 0.781, "250 K": 0.875, "300 K": 0.944, "400 K": 1.03, "500 K": 1.09, "600 K": 1.12}, "notes_on_the_results": {"cautions": ["In this cell, some interpolated modes away from Γ are imaginary, and are left out."]}}, "dielectric_response": {"method": "Perturbation theory in r²SCAN+rVV10 by our DFT code, on a shifted 2×2×2 mesh, with the ions' part from the harmonic modes at Γ. One soft mode can dominate that part in a cell.", "known_error": "These weren't themselves checked against measurements. In 356 oxide cells both constants were a median 2% above those of a method in VASP, whose static constant erred by about 25% against measured oxides. That one was 1.6 to 1.8 times too high for five of nine films with much La or Zr, and only 0.4 to 0.6 of the four highest measured constants, those of Nb₂O₅, SrTa₂O₆, LaLuO₃ and a bismuth borate.", "electronic_dielectric_constant": 2.96, "static_dielectric_constant": 11.8, "mean_born_charges_e": {"Mg": 2.1, "N": -2.2, "O": -1.86, "Si": 3.14, "Y": 3.59, "Zr": 4.44}}, "run_times": ["r²SCAN+rVV10 relaxation, perturbation theory with a field and Allen–Feldman sums in our DFT code (100 atoms): 415 s on 16 vCPUs (AMD EPYC)."]}